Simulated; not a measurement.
{"formula": "Pd2Pt5Cu2", "space_group": "C2/m", "property": "plasma frequency and Fermi velocity", "method": {"name": "r²SCAN", "program": "The DFT code and BoltzTraP2 26.3.1", "known_error": "In our tests on 28 metals, its plasma frequencies missed the measured ones by 13% in the median and were mostly too high, most of all in the magnets Fe and FeSn, at 1.7 and 2.6 times the measured."}, "notes": ["BoltzTraP2 interpolated the bands from 10432 irreducible k-points. The sums over the Fermi surface are at 300 K, without spin–orbit coupling. The plasma frequency is Drude's, unscreened. All electrons are taken to have one mean free path λ, which isn't calculated. Correlations that make electrons heavier are left out."], "structure": {"cell": {"a": 11.543, "b": 3.889, "c": 6.1, "beta": 108.45}, "sites": [["Pd", "4i", 0.3324, 0, 0.0012], ["Pt", "2a", 0, 0, 0], ["Pt", "4i", 0.1156, 0, 0.6607], ["Pt", "4i", 0.439, 0, 0.6623], ["Cu", "4i", 0.2223, 0, 0.3353]], "relaxed_in": "r²SCAN", "starting_structure": "a calculated one from the Alexandria database"}, "values": {"plasma_frequency_eV": 4.38, "rms_fermi_velocity_1e5_m_per_s": 2.89, "resistivity_times_mean_free_path_1e-16_ohm_m2": 9.05, "lowest_plasma_frequency_eV": 3.66, "highest_plasma_frequency_eV": 4.97, "resistivity_times_mean_free_path_along_best_axis_1e-16_ohm_m2": 7.17, "resistivity_times_mean_free_path_along_worst_axis_1e-16_ohm_m2": 11.7}, "ground_state": {"method": "r²SCAN", "program": "dft", "energy_above_hull_meV_per_atom": 38, "magnetic_order": "none"}, "notes_on_the_results": {"notes": ["The plasma frequency is 4.97 eV along b, 4.41 at 5° from a and 3.66 at 5° from the normal to the ab plane, with a root mean square of 4.38. On their own k-mesh, these sums have 1.27 states per eV and atom at the Fermi level.", "The resistivity times λ is 7.17 × 10⁻¹⁶ Ω m² along b, 9.35 at 5° from a and 11.7 at 5° from the normal to the ab plane, with a harmonic mean of 9.05."]}, "run_times": {"this_property": ["r²SCAN single point with band energies, 23 runs (9 atoms, 360 k-points): from 14 s (bands at 164 k-points) to 27 s (bands at 949 k-points) on 16 vCPUs (AMD EPYC), summing to 7.8 min.", "BoltzTraP2, band interpolation and Boltzmann transport, 3 runs (9 atoms, 8 bands): from 6 s (164 irreducible k-points) to 13 s (1,171 irreducible k-points) on 4 vCPUs (Intel Xeon), summing to 26 s.", "BoltzTraP2, band interpolation and Boltzmann transport, 2 runs (9 atoms, 8 bands): 31 s (3,350 irreducible k-points) and 5.7 min (10,432 irreducible k-points) on 32 vCPUs (AMD EPYC).", "Together these used 5.4 vCPU-hours."]}}